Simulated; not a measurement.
{"formula": "BaSr2IrO6", "space_group": "P2_1/c", "property": "effective masses", "method": {"name": "r²SCAN without spin–orbit coupling or phonons, as the bare bands' conductivity masses, averaged over each edge's carriers at 300 K", "program": "The DFT code and BoltzTraP2 26.3.1"}, "notes": ["A carrier's mass is the harmonic mean over directions.", "The distance to the next band is the least at one k-point, among the states within 0.1 eV of the edge.", "Spin–orbit coupling on its heavy atoms can change the masses markedly.", "The moments are held in their order, which a real crystal may have lost at 300 K. Another order, even of nearly the same energy, can halve or double a heavy mass.", "The remaining notes are on the crystal's structure and ground state.", "With spin–orbit coupling a gap in r²SCAN is usually too narrow, so it needn't be nearer the real one than the gap without.", "The magnetic orders were compared without spin–orbit coupling, which is strong on Ir, and can change which is lowest.", "r²SCAN can choose the wrong magnetic order, or give one to a crystal that really has none."], "caution": "Some of these results are doubtful; see the notes after them.", "structure": {"cell": {"a": 5.839, "b": 6.31, "c": 10.243, "beta": 123.99}, "sites": [["Ba", "2a", 0, 0, 0], ["Sr", "4e", 0.2205, 0.0475, 0.7345], ["Ir", "2d", 0.5, 0, 0.5], ["O", "4e", 0.1901, 0.1605, 0.4661], ["O", "4e", 0.2609, 0.7487, 0.9114], ["O", "4e", 0.4075, 0.0814, 0.2931]], "relaxed_in": "r²SCAN", "starting_structure": "a calculated one from the Alexandria database"}, "values": {"electron_mass_mₑ": 5.3, "electron_masses_by_direction_mₑ": {"along b": 3.0, "at 7° from c": 5.6, "at 7° from the normal to the bc plane": 17}, "electron_density_of_states_mass_mₑ": 5.0, "effective_density_of_conduction_states_at_300_K_per_cm3": 2.8e+20, "distance_to_the_next_conduction_band_of_its_spin_eV": 0.0, "hole_mass_mₑ": 10, "hole_masses_by_direction_mₑ": {"at 16° from the normal to the ab plane": 8.1, "along b": 9.2, "at 16° from a": 16}, "hole_density_of_states_mass_mₑ": 6.4, "effective_density_of_valence_states_at_300_K_per_cm3": 4.1e+20, "distance_to_the_next_valence_band_of_its_spin_eV": 0.0}, "ground_state": {"method": "r²SCAN", "program": "dft", "energy_above_hull_meV_per_atom": 89, "magnetic_order": "antiferromagnetic"}, "notes_on_the_results": {"notes": ["The gap of these bands, 1.04 eV, is well under HSE06's, 2.23, so their edges may be other states than the real ones, or have other shapes.", "The magnetic cell is twice as large as the crystal's primitive cell. That folds the bands, so the next band can be the same one, brought from another wavevector.", "The remaining notes are on the crystal's structure and ground state.", "The ground state's band edges weren't searched for again with spin–orbit coupling, so its gap with that may be too wide.", "Without a U, the gap in r²SCAN of a compound with moments on an open d shell can be several times too narrow."], "on_the_method": {"known_error": "We have no test on magnets or on bands as narrow as its electrons' and holes', whose masses depend strongly on the functional, and whose real carriers often hop as small polarons."}}, "run_times": {"this_property": ["r²SCAN single point with band energies, 5 runs (40 atoms, 72 k-points, spin-polarised): from 58 s (bands at 33 k-points) to 3.4 min (bands at 320 k-points) on 16 vCPUs (AMD EPYC), summing to 10 min.", "BoltzTraP2, band interpolation and Boltzmann transport (40 atoms, 26 bands, 270 irreducible k-points): 8 s on 4 vCPUs (AMD EPYC).", "Together these used 2.7 vCPU-hours."]}}